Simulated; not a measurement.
{"material": "amorphous Sb₃₄As₁₃Se₅₃", "nominal_atomic_percent": {"As": 13.0, "Sb": 34.0, "Se": 53.0}, "how_its_cells_were_made": "A learned potential (a NEP) cooled 6 melts of about 100 atoms (starting temperature 1200 K) at 0.7 K/ps, under 0.3 GPa, and another, PET-MAD, annealed them. VASP, in r²SCAN+rVV10 without spin, then relaxed each glass's atoms and volume at 0 K. The melts were cooled under a load, which was chosen to bring six trial glasses near their measured densities. So fast a quench leaves more disorder than a real glass has, and the composition may really crystallise or unmix.", "cell": "Number 5 of 6. One cell's values scatter about the glass's.", "atoms_in_the_cell": {"As": 13, "Sb": 33, "Se": 52}, "structure": {"method": "A learned potential's quench, last relaxed in r²SCAN+rVV10 by our DFT code.", "cubic_cell_side_angstrom": 14.327, "positions_angstrom": {"As": [[3.51, 12.21, 9.2], [10.82, 6.37, 1.77], [1.04, 9.13, 13.37], [13.18, 7.93, 13.28], [14.29, 13.31, 9.37], [13.41, 4.9, 14.18], [4.42, 5.69, 11.95], [12.25, 11.88, 9.44], [0.29, 6.08, 12.36], [0.83, 4.3, 1.54], [0.49, 0.23, 4.03], [8.5, 8.05, 4.57], [6.47, 7.92, 3.06]], "Sb": [[6.84, 11.37, 8.87], [3.69, 7.96, 2.37], [1.8, 12.36, 1.02], [2.56, 5.46, 7.92], [13.82, 8.12, 7.69], [7.55, 7.36, 6.98], [1.29, 1.82, 0.7], [5.17, 2.36, 10.78], [8.1, 14.21, 12.31], [0.19, 0.0, 11.9], [7.16, 6.04, 1.25], [4.29, 11.79, 11.83], [9.85, 7.73, 11.41], [11.37, 1.57, 14.16], [8.04, 4.62, 9.61], [9.74, 5.72, 4.17], [10.66, 3.82, 10.65], [11.09, 0.24, 6.01], [3.37, 4.02, 3.77], [9.06, 1.23, 2.93], [11.84, 12.98, 1.92], [2.55, 1.31, 7.01], [5.41, 11.65, 3.1], [3.88, 9.0, 11.17], [10.34, 13.82, 9.64], [10.11, 11.1, 13.28], [13.36, 3.97, 3.51], [12.32, 9.15, 4.36], [13.38, 3.94, 7.75], [6.11, 1.07, 5.68], [9.87, 10.78, 6.62], [4.3, 9.35, 6.63], [5.01, 2.66, 0.36]], "Se": [[13.2, 2.93, 12.84], [2.86, 2.84, 13.17], [1.24, 11.26, 9.47], [6.88, 11.47, 11.58], [14.19, 5.94, 6.31], [5.13, 6.92, 6.07], [1.12, 12.09, 12.82], [3.07, 0.17, 9.57], [6.51, 0.74, 3.1], [5.72, 7.68, 12.45], [11.64, 1.39, 8.48], [6.9, 9.91, 1.81], [4.71, 5.36, 9.52], [7.66, 4.44, 3.23], [3.94, 13.92, 5.62], [4.67, 5.32, 1.09], [1.3, 3.07, 5.04], [9.02, 13.44, 7.32], [12.18, 9.0, 11.38], [2.44, 6.64, 4.12], [5.6, 0.5, 12.69], [1.97, 6.95, 13.89], [4.35, 12.13, 0.68], [0.38, 14.22, 6.43], [1.04, 9.85, 1.32], [13.71, 12.35, 3.63], [3.44, 10.13, 3.9], [9.46, 2.2, 5.28], [12.29, 11.74, 7.04], [8.94, 8.79, 13.6], [12.93, 7.11, 2.77], [9.07, 2.28, 13.24], [8.6, 12.91, 0.21], [11.97, 13.92, 12.4], [1.82, 7.75, 8.89], [7.37, 2.09, 9.39], [6.5, 10.58, 6.05], [5.55, 9.06, 9.13], [10.47, 5.55, 12.64], [6.29, 4.18, 12.4], [9.84, 13.07, 3.67], [11.15, 3.93, 1.81], [11.49, 10.56, 1.06], [5.01, 3.42, 5.88], [12.05, 5.56, 9.26], [12.78, 1.38, 3.44], [8.35, 4.88, 7.05], [11.02, 8.12, 6.37], [9.19, 10.22, 9.06], [1.15, 3.67, 9.28], [3.4, 1.42, 2.16], [0.32, 9.27, 5.48]]}}, "density": {"method": "The volume that VASP's r²SCAN+rVV10 gave after the learned potential's quench.", "known_error": "It was about 4% under the measured density in 32 chalcogenide glasses and films.", "g_per_cm3": 5.14}, "thermal_conductivity": {"method": "Calculated by the harmonic theory of Allen and Feldman, in r²SCAN+rVV10 without spin, by our plane-wave PAW DFT code. That relaxed the cell's atoms again at its volume, to 0.003 eV/Å, and found its force constants by perturbation theory, at 300 eV and Γ. They were interpolated to 4×4×4 wavevectors, with the long-ranged forces of the Born charges. A mode's diffusivity sums its couplings to the others by the heat flux, and we gave that sum's delta function a Gaussian's standard deviation of 0.34 meV, which is four spacings of the lower half of the modes. The modes have Bose–Einstein statistics, and the structure is frozen at every temperature. Anharmonicity, the long free paths of sound waves, any electrons' heat and a film's interfaces are left out.", "known_error": "It usually reads low, and it failed its check on changes. For about 35 chalcogenide glasses and films at room temperature, it gave a median of about 0.75 of the measured value, and 0.6 to 1.15 for eight in ten. Most bulk selenides read about 0.7, as did Ge₂Sb₂Te₅, the best-measured film, while one laboratory's films and two Te-rich glasses mostly read high. It followed the changes among bulk Ge–Ga–Se glasses, but among like tellurides it did worse than assuming none. Other temperatures are unchecked, and many such glasses soften or crystallise below 600 K.", "at_300_k_w_per_m_k": 0.169, "along_x_y_and_z_at_300_k_w_per_m_k": [0.171, 0.173, 0.163], "by_temperature_w_per_m_k": {"100 K": 0.152, "150 K": 0.162, "200 K": 0.166, "250 K": 0.168, "300 K": 0.169, "400 K": 0.17, "500 K": 0.171, "600 K": 0.171}}, "dielectric_response": {"method": "Perturbation theory in r²SCAN+rVV10 by our DFT code, on one shifted k-point, with the ions' part from the harmonic modes at Γ. One soft mode can dominate that part in a cell.", "known_error": "These weren't checked against measurements, and defect levels in a quenched cell's gap can inflate them. In 99 chalcogenide cells the electronic constant was a median 6% above that of a method in VASP, and the static one 9%. In this cell, the program warned that the k-points may be too few for this response.", "electronic_dielectric_constant": 11.1, "static_dielectric_constant": 23.1, "mean_born_charges_e": {"As": 0.65, "Sb": 2.89, "Se": -1.99}}, "run_times": ["r²SCAN+rVV10 relaxation, perturbation theory with a field and Allen–Feldman sums in our DFT code (98 atoms): 959 s on 16 vCPUs (AMD EPYC)."]}